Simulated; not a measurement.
{"material": "amorphous Ga₆₅Al₂₉Sn₆ oxide", "family": "amorphous oxide semiconductors", "design": {"base": "Ga", "second": "Al", "second_percent": 29, "third": "Sn", "third_percent": 6, "fourth": null, "fourth_percent": 0}, "nominal_atomic_percent": {"Al": 11.46, "Ga": 25.69, "O": 60.47, "Sn": 2.37}, "method": "One cell of this glass, which learned potentials quenched from the melt and DFT then relaxed. One cell's values scatter about the glass's. Springs kept the hot anions from pairing. So fast a quench leaves more disorder than a real glass has, and the composition may really crystallise or unmix. VASP then calculated the cells in r²SCAN+rVV10 at one k-point, without spin. A cell counts as relaxed if no force is over 0.15 eV/Å. A learned potential proposes how the ions follow a strain or a field, and directions in which it slides are pinned. That can leave one cell's modulus a fifth too high. The moduli are Voigt's averages, an upper bound. Neighbours are counted within 1.32 times the cation's usual distance to its three nearest anions, and their means are over the cations. The mean bond length averages each kind of bond's median. The formation energy is from the elements' crystals and molecules, whose runs had their own cutoff and k-meshes, with no correction. The electrons' responses are plain r²SCAN's. The spectrum is of independent electrons on a finer mesh, with the empty bands raised by HSE06's shift. Tauc's line is fitted where α is 30,000 to 200,000 per cm, and no gap is given where it ends well below the cells' lowest transitions. The index is at 633 nm, from ε∞ in a finite field, with that spectrum's dispersion.", "check_against_measurements": {"summary": "Against measurements on dense films and bulk glasses of oxides and oxynitrides, this method's mean error, and its root-mean-square error in a change, were: density 1% low and 5% (45 cases); Young's modulus 18% low and 21% (29 cases); index 1% high and 3% (34 cases); dielectric constant κ 3% low and 37% (76 cases); Tauc gap 13% low and 23% (31 cases, and 1 with no value). Over amorphous materials of all sorts, they were 1% high and 2% for 50 bond lengths, and 1% high and 13% for 53 coordination numbers. No formation energy or thermal conductivity was compared.", "properties": {"density": {"bar": "met", "least_change_taken_as_resolved": "12%"}, "Young's modulus": {"bar": "missed, with an error in a change of 21% (23% among films), against a bar of 11% and 64% for predicting no change", "least_change_taken_as_resolved": "26%"}, "refractive index": {"bar": "missed, with an error in a change of 4.1% among films, against a bar of 3.5% and 19% for predicting no change", "least_change_taken_as_resolved": "7%"}, "dielectric constant κ": {"bar": "missed, with an error in a change of 37% (45% among films), against a bar of 15% and 90% for predicting no change", "least_change_taken_as_resolved": "57%"}, "mean bond length": {"bar": "missed, with an error in a change of 2.7% among films, against a bar of 2% and 22% for predicting no change", "least_change_taken_as_resolved": "4%"}, "mean coordination number": {"bar": "missed, with an error in a change of 13% (15% among films), against a bar of 10% and 69% for predicting no change", "least_change_taken_as_resolved": "17%"}}}, "atoms_in_the_cell": {"Al": 12, "Ga": 26, "O": 61, "Sn": 2}, "density_g_per_cm3": 4.988, "mean_coordination": 4.7, "mean_bond_length_angstrom": 1.885, "formation_energy_ev_per_atom": -2.343, "static_dielectric_constant": 15.264, "refractive_index": 1.875, "electronic_dielectric_constant": 3.425, "hse06_gap_between_levels_at_gamma_ev": 3.733, "failures": ["It gave no elastic constants. They came out unstable, which this method's noise can cause."], "structure_from_the_learned_potential": {"cubic_cell_side_angstrom": 10.394, "positions_angstrom": {"Al": [[5.935, 4.09, 4.66], [6.666, 0.29, 6.09], [4.901, 8.772, 1.562], [1.357, 0.479, 8.084], [9.786, 8.363, 9.638], [9.778, 1.684, 3.5], [7.832, 3.525, 7.036], [9.321, 4.64, 4.799], [0.445, 2.668, 5.947], [7.827, 8.456, 7.399], [0.133, 0.248, 0.632], [10.307, 3.33, 8.491]], "Ga": [[8.841, 9.141, 4.552], [0.661, 6.814, 4.031], [0.882, 3.459, 1.414], [6.744, 1.472, 3.115], [5.766, 4.351, 1.56], [6.631, 6.9, 3.433], [2.796, 8.187, 6.995], [1.213, 10.047, 5.059], [2.964, 2.892, 9.57], [4.359, 10.19, 4.571], [7.99, 9.367, 1.834], [2.894, 6.252, 1.67], [3.403, 4.01, 3.753], [2.472, 8.783, 10.18], [5.345, 9.044, 8.818], [8.966, 5.683, 1.61], [6.171, 6.225, 6.613], [5.49, 1.176, 0.346], [3.004, 4.9, 6.458], [5.0, 4.922, 8.76], [1.51, 5.724, 9.731], [8.281, 2.644, 0.967], [4.551, 1.531, 7.728], [0.075, 6.35, 7.274], [6.949, 6.866, 10.296], [3.756, 7.041, 4.219]], "O": [[8.278, 2.468, 2.851], [0.128, 1.097, 5.054], [1.102, 7.524, 9.888], [10.243, 5.997, 5.523], [3.751, 8.482, 5.4], [6.022, 1.065, 8.953], [4.165, 5.064, 2.344], [0.199, 5.084, 8.647], [8.91, 0.068, 3.247], [2.611, 0.479, 4.204], [8.512, 3.055, 8.765], [3.505, 8.686, 8.581], [4.837, 0.868, 6.105], [1.679, 9.702, 6.791], [6.486, 2.896, 0.624], [7.601, 4.11, 5.197], [0.242, 8.574, 4.557], [2.903, 1.192, 8.551], [2.188, 7.306, 3.076], [5.639, 5.89, 4.699], [8.305, 9.77, 6.138], [10.34, 3.308, 4.251], [7.991, 8.085, 3.31], [2.694, 5.541, 4.693], [6.789, 0.47, 1.555], [7.495, 7.264, 6.084], [4.782, 9.793, 0.048], [4.338, 3.693, 5.335], [6.447, 7.492, 8.658], [9.701, 5.782, 3.256], [9.558, 3.79, 6.634], [8.268, 9.515, 8.901], [7.402, 1.771, 6.801], [0.221, 1.735, 7.633], [6.586, 8.223, 1.11], [8.778, 6.76, 0.136], [1.373, 5.304, 1.2], [5.678, 3.082, 3.198], [3.823, 2.027, 0.701], [3.144, 4.887, 9.633], [1.83, 3.535, 6.662], [2.321, 2.993, 2.708], [0.58, 9.957, 9.351], [9.503, 4.01, 1.032], [5.027, 7.767, 3.091], [6.623, 4.702, 7.596], [4.411, 3.213, 8.389], [9.082, 1.249, 0.082], [5.775, 5.435, 10.363], [1.129, 2.916, 9.962], [1.875, 10.068, 1.034], [4.345, 10.222, 2.585], [7.141, 5.497, 2.267], [9.572, 9.148, 0.912], [4.405, 5.962, 7.255], [3.634, 7.673, 0.791], [0.474, 1.545, 1.985], [9.458, 7.672, 7.972], [6.167, 9.42, 7.231], [6.298, 0.166, 4.339], [1.929, 6.592, 7.136]], "Sn": [[8.104, 1.067, 8.664], [2.742, 1.031, 2.203]]}}, "structure_relaxed_by_dft": {"cubic_cell_side_angstrom": 10.37, "positions_angstrom": {"Al": [[5.881, 4.081, 4.695], [6.665, 0.3, 6.053], [4.921, 8.759, 1.557], [1.333, 0.454, 8.053], [9.762, 8.339, 9.614], [9.768, 1.681, 3.485], [7.797, 3.537, 7.038], [9.283, 4.624, 4.772], [0.408, 2.636, 5.952], [7.812, 8.443, 7.347], [0.139, 0.245, 0.627], [10.271, 3.321, 8.476]], "Ga": [[8.867, 9.124, 4.531], [0.725, 6.745, 4.051], [0.862, 3.457, 1.391], [6.731, 1.48, 3.113], [5.768, 4.381, 1.604], [6.672, 6.908, 3.572], [2.793, 8.118, 6.982], [1.242, 10.002, 5.04], [2.943, 2.87, 9.522], [4.375, 10.123, 4.533], [7.985, 9.354, 1.815], [2.891, 6.239, 1.642], [3.348, 4.01, 3.765], [2.504, 8.777, 10.151], [5.354, 9.041, 8.793], [8.947, 5.696, 1.616], [6.122, 6.27, 6.661], [5.485, 1.192, 0.332], [2.957, 4.86, 6.487], [4.968, 4.911, 8.769], [1.509, 5.731, 9.682], [8.249, 2.642, 0.938], [4.55, 1.511, 7.69], [0.034, 6.306, 7.269], [6.945, 6.861, 10.243], [3.796, 6.985, 4.193]], "O": [[8.271, 2.479, 2.84], [0.135, 1.073, 5.049], [1.112, 7.527, 9.853], [10.168, 5.983, 5.52], [3.75, 8.432, 5.389], [6.034, 1.068, 8.913], [4.155, 5.079, 2.389], [0.153, 5.068, 8.664], [8.912, 0.079, 3.228], [2.625, 0.476, 4.181], [8.468, 3.056, 8.761], [3.523, 8.647, 8.549], [4.838, 0.88, 6.042], [1.669, 9.642, 6.783], [6.445, 2.921, 0.639], [7.56, 4.126, 5.197], [0.283, 8.522, 4.54], [2.88, 1.169, 8.499], [2.233, 7.292, 3.064], [5.55, 5.874, 4.727], [8.317, 9.762, 6.126], [10.316, 3.287, 4.267], [8.037, 8.058, 3.276], [2.605, 5.528, 4.713], [6.793, 0.495, 1.536], [7.424, 7.283, 5.968], [4.755, 9.787, 0.039], [4.272, 3.693, 5.362], [6.452, 7.45, 8.562], [9.732, 5.727, 3.243], [9.522, 3.773, 6.636], [8.23, 9.477, 8.879], [7.388, 1.783, 6.762], [0.129, 1.68, 7.637], [6.587, 8.247, 1.043], [8.774, 6.756, 0.114], [1.364, 5.297, 1.183], [5.644, 3.072, 3.235], [3.804, 2.029, 0.678], [3.139, 4.866, 9.627], [1.777, 3.481, 6.747], [2.314, 2.993, 2.683], [0.561, 9.925, 9.322], [9.465, 4.017, 1.007], [5.09, 7.798, 3.112], [6.597, 4.72, 7.595], [4.39, 3.207, 8.33], [9.07, 1.238, 0.071], [5.759, 5.445, 10.363], [1.106, 2.889, 9.918], [1.881, 10.062, 1.015], [4.364, 10.218, 2.56], [7.136, 5.517, 2.322], [9.571, 9.121, 0.907], [4.352, 5.968, 7.272], [3.665, 7.655, 0.787], [0.475, 1.541, 1.972], [9.4, 7.648, 7.943], [6.159, 9.407, 7.186], [6.328, 0.126, 4.311], [1.896, 6.53, 7.175]], "Sn": [[8.145, 1.053, 8.602], [2.746, 1.039, 2.191]]}}, "run_times": ["melt and quench on the learned potential PET-MAD-S 1.6 (with VASP's single points, to correct its pressure), 6 runs (96 to 101 atoms): 2,041 to 4,672 s each on 16 vCPUs (AMD EPYC, Intel Xeon).", "r²SCAN+rVV10 relaxation in VASP, 6 runs (96 to 101 atoms): 486 to 1,425 s each on 16 vCPUs (AMD EPYC, Intel Xeon).", "r²SCAN response to a field in VASP, 4 runs (96 to 101 atoms): 906 to 1,727 s each on 16 vCPUs (AMD EPYC, Intel Xeon).", "r²SCAN+rVV10 force constants in VASP, 4 runs (96 to 101 atoms): 1,015 to 2,172 s each on 16 vCPUs (AMD EPYC, Intel Xeon).", "r²SCAN+rVV10 elastic constants in VASP, 5 runs (96 to 101 atoms): 1,501 to 2,741 s each on 16 vCPUs (AMD EPYC, Intel Xeon).", "HSE06 levels in VASP, 4 runs (96 to 101 atoms): 184 to 368 s each on 16 vCPUs (AMD EPYC, Intel Xeon).", "r²SCAN optical spectrum in VASP, 4 runs (96 to 101 atoms): 1,114 to 1,791 s each on 16 vCPUs (AMD EPYC, Intel Xeon).", "r²SCAN+rVV10 elastic constants in VASP, with no result: 1,768 s on 16 vCPUs (Intel Xeon)."]}